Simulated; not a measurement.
{"formula": "LaIn3", "space_group": "Pm-3m", "property": "sound speeds, the Debye temperature, and rough estimates of the thermal conductivity", "method": {"name": "Christoffel's equation for sound, starting from the crystal as relaxed in r²SCAN", "program": "VASP 6.6.1", "run_in": "r²SCAN", "by_quantity": ["Debye temperature, longitudinal speed of sound, transverse speed of sound: r²SCAN, from the elastic constants"], "in_general": "The elastic constants, from strained cells in the ground state's own method, give the speeds and the Debye temperature. Cahill's model gives the conductivity of a glass, and Slack's formula a rough one for the crystal, with no scattering calculated and the anharmonicity guessed from Poisson's ratio. In our test on 51 measured crystals, with r²SCAN's elastic constants, Slack's was typically off by a factor of 2.6, either way. The ground state's own program gives the stresses. Our own scripts fit the elastic constants to them, and apply the published formulas."}, "structure": {"cell": {"a": 4.768}, "sites": [["La", "1a", 0, 0, 0], ["In", "3c", 0, 0.5, 0.5]], "relaxed_in": "r²SCAN", "starting_structure": "a calculated one from the Materials Project"}, "values": {"longitudinal_sound_speed_of_a_polycrystal_in_km/s": 3.56, "shear_sound_speed_of_a_polycrystal_in_km/s": 1.98, "Debye_mean_of_the_sound_speeds_in_km/s": 2.2, "highest_sound_speed_in_any_direction_in_km/s": 3.6, "lowest_sound_speed_in_any_direction_in_km/s": 1.9, "acoustic_impedance_of_a_polycrystal_in_MRayl": 26.3, "Debye_temperature_from_the_elastic_constants_in_K": 218, "least_lattice_thermal_conductivity_at_300_K_by_Cahill's_model_in_W/(m_K)": 0.45, "lattice_thermal_conductivity_at_300_K_by_Slack's_formula_in_W/(m_K)": null}, "notes_on_the_results": {"notes": ["Sound, from the elastic constants by VASP's r²SCAN: in a polycrystal 3.56 km/s lengthwise and 1.98 in shear, from a bulk modulus of 55.0 GPa, a shear modulus of 29.0 GPa and a density of 7.40 g/cm³. Its acoustic impedance is 26.3 MRayl.", "The three waves' speeds in km/s are 3.50, 2.04 and 2.04 along a. Over all directions they range from 1.90 to 3.60.", "Debye temperature: 218 K, from a mean speed of 2.20 km/s, which is over the single crystal's directions and weights the slowest waves most.", "Cahill's model gives 0.45 W/(m K) at 300 K for the conductivity that its lattice would have as a glass, which is roughly the least that it could have.", "In r²SCAN it is a metal, whose electrons carry and scatter heat, so Slack's estimate is left out."]}, "run_times": {"this_calculation": ["The learned potential PET-OMat, finite-difference Hessian to precondition DFT's relaxation, 2 runs (4 atoms): 1 s each on 4 vCPUs (Intel Xeon).", "VASP, r²SCAN relaxation in a fixed cell for the elastic constants, 2 runs (4 atoms, 16×16×16 k-mesh, 1 step): 5.3 to 5.8 min each on 32 vCPUs (AMD EPYC).", "Together these used 5.9 vCPU-hours."]}}